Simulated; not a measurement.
{"formula": "Te2O3F2", "space_group": "P-1", "property": "effective masses", "method": {"name": "r²SCAN+rVV10 without spin–orbit coupling or phonons, as the bare bands' conductivity masses, averaged over each edge's carriers at 300 K", "program": "The DFT code and BoltzTraP2 26.3.1", "known_error": "In our tests against HSE06 with spin–orbit coupling, r²SCAN's mean masses were 8% off for the electrons of 12 semiconductors and 13% off for the holes of nine, which were mostly too light."}, "notes": ["A carrier's mass is the harmonic mean over directions.", "The distance to the next band is the least at one k-point, among the states within 0.1 eV of the edge.", "Spin–orbit coupling on its heavy atoms can change the masses markedly.", "Coordinates of k are in the reciprocal axes of the conventional cell.", "The remaining notes are on the crystal's structure and ground state.", "The gap in r²SCAN+rVV10 is typically 20 to 30% too narrow, by our tests."], "structure": {"cell": {"a": 5.072, "b": 6.225, "c": 6.821, "alpha": 98.32, "beta": 110.6, "gamma": 92.58}, "sites": [["Te", "2i", 0.1189, 0.4026, 0.2151], ["Te", "2i", 0.3639, 0.028, 0.7552], ["O", "2i", 0.0103, 0.8726, 0.7044], ["O", "2i", 0.14, 0.6838, 0.0665], ["O", "2i", 0.3874, 0.1504, 0.07], ["F", "2i", 0.1763, 0.4606, 0.708], ["F", "2i", 0.3897, 0.802, 0.5223]], "relaxed_in": "r²SCAN+rVV10", "starting_structure": "a calculated one from the Materials Project"}, "values": {"electron_mass_mₑ": 0.92, "electron_masses_by_direction_mₑ": {"at 39° from b": 0.66, "at 28° from the normal to the ab plane": 0.9, "at 38° from a": 1.6}, "electron_mass_within_layers_mₑ": 0.95, "electron_density_of_states_mass_mₑ": 1.5, "effective_density_of_conduction_states_at_300_K_per_cm3": 4.6e+19, "conduction_bottom_at": "near k = (−0.18, 0.14, 0.56)", "distance_to_the_next_conduction_band_eV": 0.38, "hole_mass_mₑ": 1.8, "hole_masses_by_direction_mₑ": {"at 31° from the normal to the ac plane": 0.95, "at 7° from c": 2.6, "at 35° from a": 4.4}, "hole_mass_within_layers_mₑ": 1.6, "hole_density_of_states_mass_mₑ": 3.1, "effective_density_of_valence_states_at_300_K_per_cm3": 1.4e+20, "valence_top_at": "zone-boundary point k = (0.5, 0.5, −0.5)", "distance_to_the_next_valence_band_eV": 0.16}, "ground_state": {"method": "r²SCAN+rVV10", "program": "dft", "energy_above_hull_meV_per_atom": 0, "magnetic_order": "none"}, "run_times": {"this_property": ["r²SCAN+rVV10 single point with band energies, 5 runs (14 atoms, 48 k-points): from 13 s (bands at 146 k-points) to 16 s (bands at 320 k-points) on 16 vCPUs (AMD EPYC), summing to 72 s.", "r²SCAN+rVV10 single point with band energies (14 atoms, 48 k-points, bands at 1 k-point): 29 s on 4 vCPUs (Intel Xeon).", "BoltzTraP2, band interpolation and Boltzmann transport (14 atoms, 4 bands, 665 irreducible k-points): 12 s on 4 vCPUs (AMD EPYC).", "Together these used 22 vCPU-minutes."]}}